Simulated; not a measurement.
{"formula": "Ba2InAlO5", "space_group": "P6_3/mmc", "property": "dielectric response", "method": {"name": "r²SCAN perturbation theory, at 0 K", "program": "dft", "known_error": "In our tests against measurements, in r²SCAN, electronic permittivities of main-group and closed-shell compounds were typically 4% too high (65 crystals)."}, "notes": ["The indices and the reflectance, at normal incidence, hold well below the gap and above the vibrations, and the polarisability is by Clausius and Mossotti's relation. A single permittivity is a mean over directions, and the single index and the reflectance follow from the mean electronic permittivity. The principal indices are listed lowest first, and the birefringence is their spread.", "Tensors have x along a and y in the plane of a and b, and a Born tensor is that of the atom at its site's listed position, with a row for each direction of the field. An element's sites are numbered in the structure's order.", "The listed frequencies are harmonic, at Γ and transverse, with each degenerate set given once, and a negative one is imaginary. Stability away from Γ wasn't calculated.", "The remaining notes are on the crystal's structure and ground state.", "A real form can lie above another if it is made at high pressure or temperature. DFT can also misrank two forms, as r²SCAN puts rutile above anatase, and hcp Co above bcc.", "The gap of an oxide of Zn, Cd, In or tetravalent Sn in r²SCAN is often half the real one."], "structure": {"cell": {"a": 5.86, "c": 19.765}, "sites": [["Ba", "2a", 0, 0, 0], ["Ba", "2c", "1/3", "2/3", 0.25], ["Ba", "4f", "1/3", "2/3", 0.6057], ["In", "4f", "1/3", "2/3", 0.0667], ["Al", "4e", 0, 0, 0.1631], ["O", "2b", 0, 0, 0.25], ["O", "6g", 0.5, 0, 0], ["O", "12k", 0.1633, 0.3266, 0.1338]], "relaxed_in": "r²SCAN", "starting_structure": "a measured one from the Crystallography Open Database"}, "values": {"static_permittivity": null, "electronic_permittivity": 3.53, "ionic_permittivity": null, "refractive_index": 1.88, "principal_refractive_indices": [1.877, 1.877, 1.882], "birefringence": 0.006, "reflectance_below_the_gap": 0.093, "electronic_polarisability_Å3_per_formula_unit": 16.0, "static_permittivity_tensor": null, "electronic_permittivity_tensor": [[3.52, 0, 0], [0, 3.52, 0], [0, 0, 3.54]], "born_charges_e": [{"site": "Ba1", "mean": 2.62, "tensor": [[2.91, 0, 0], [0, 2.91, 0], [0, 0, 2.05]]}, {"site": "Ba2", "mean": 2.81, "tensor": [[2.14, 0, 0], [0, 2.14, 0], [0, 0, 4.15]]}, {"site": "Ba3", "mean": 2.57, "tensor": [[2.81, 0, 0], [0, 2.81, 0], [0, 0, 2.09]]}, {"site": "In", "mean": 3.15, "tensor": [[3.27, 0, 0], [0, 3.27, 0], [0, 0, 2.93]]}, {"site": "Al", "mean": 2.52, "tensor": [[2.4, 0, 0], [0, 2.4, 0], [0, 0, 2.77]]}, {"site": "O1", "mean": -2.08, "tensor": [[-1.47, 0, 0], [0, -1.47, 0], [0, 0, -3.31]]}, {"site": "O2", "mean": -2.29, "tensor": [[-2.04, 0, 0], [0, -2.82, 0.16], [0, 0.1, -2.0]]}, {"site": "O3", "mean": -2.17, "tensor": [[-1.86, 0, 0], [0, -2.55, 0.2], [0, 0.23, -2.08]]}], "infrared_active_frequencies_cm-1": [-96, 76, 88, 95, 99, 111, 136, 156, 222, 234, 271, 309, 369, 422, 424, 501, 648, 745, 774, 1008], "permittivity_that_each_adds": null, "other_optical_frequencies_cm-1": [-65, -64, -58, 31, 64, 70, 73, 76, 78, 82, 89, 97, 105, 105, 106, 115, 116, 116, 117, 122, 133, 157, 187, 207, 207, 215, 221, 267, 284, 284, 295, 302, 361, 376, 399, 403, 426, 436, 449, 500, 567, 572, 667, 744, 745, 745, 788, 816, 817, 1034], "highest_polar_longitudinal_frequency_cm-1": 1034}, "ground_state": {"method": "r²SCAN", "program": "dft", "energy_above_hull_meV_per_atom": 18, "magnetic_order": "none"}, "notes_on_the_results": {"notes": ["The static permittivity is too unsure to count as a result. A vibration at Γ is imaginary, at 96i cm⁻¹, so in r²SCAN the crystal would distort, unless zero-point motion or heat holds it. The ions' response holds only at a minimum. Moving the atoms along the vibration at 96i cm⁻¹ would lower the space group to Ama2 or Amm2, or further, depending on how its components are combined. From the electrons and the real vibrations alone, the static permittivity would be 20.6 in the plane of a and b and 16.6 along c, with a mean of 19.3.", "The lowest optical vibration's kinetic energy is 89% O and 10% Ba, and the highest one's 77% O and 22% Al.", "By site, the lowest vibration's kinetic energy is 47% O3 and 36% O1.", "The structure's symmetry forbids piezoelectricity.", "The remaining notes are on the crystal's structure and ground state.", "The crystal lies 18 meV per atom above another structure of this formula, one built by analogy with a form of Ba₂InGaO₅, in space group Imma."]}, "run_times": {"this_property": ["r²SCAN DFPT Γ-point phonons, permittivity and Born charges with their ground state (36 atoms, 50 k-points, further k-points of its own for the field's response): 2.9 min on 16 vCPUs (AMD EPYC)."]}}